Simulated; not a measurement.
{"formula": "Y2O2(SO4)", "space_group": "C2/c", "property": "phonon spectrum", "method": {"name": "harmonic phonons by finite displacements in r²SCAN", "program": "The DFT code for the forces and phonopy 4.13 for the interpolation, with our own scripts for the force constants and sums", "known_error": "In our tests of r²SCAN on insulators without moments, the highest optical frequency at Γ, without any longitudinal shift, was typically 1.3% from the measured one (91 crystals) and the entropy at 298 K 1.2% (62), with nine in ten within about 6 and 4%, but one soft polar mode was 30% too low."}, "notes": ["The force constants are from frozen waves at 6 distinct wavevectors, on a superlattice that is at least 8 Å across.", "The LO–TO splitting is from Born charges and ε∞ found by perturbation theory with r²SCAN.", "The optical frequencies at Γ are without the shift of the longitudinal modes.", "On a superlattice under 10 Å across the displacements may be off by 5% or more, since it has few of the long waves on which they rest.", "The sums over the modes are given whether or not the crystal survives to each temperature, and leave out anharmonicity and thermal expansion.", "An instability between the calculated wavevectors could be missed, as could a weak one to a uniform strain.", "The Debye temperature is that of a Debye spectrum with the same mean frequency, and can lie far from the usual one, which rests on the sound waves.", "The dispersion's lines are in the reciprocal axes of the conventional cell, and run from Γ up to the wave that doubles the primitive cell. A point with * is interpolated, which is least sure for the lowest branches, and can make a real mode imaginary. At ζ = 0 the longitudinal modes have their shift for that direction. On a superlattice under 10 Å across, a low mode with * can be off by half or more, as one was in our test of HfVGe.", "Wavevectors q are in the reciprocal axes of the conventional cell.", "The remaining notes are on the crystal's structure and ground state.", "The gap in r²SCAN is typically 20 to 30% too narrow, by our tests."], "structure": {"cell": {"a": 13.374, "b": 4.154, "c": 8.022, "beta": 108.01}, "sites": [["Y", "8f", 0.1718, 0.0092, 0.0847], ["S", "4e", 0, 0.4443, 0.25], ["O", "8f", 0.0002, 0.2322, 0.3996], ["O", "8f", 0.095, 0.3557, 0.7986], ["O", "8f", 0.2453, 0.4807, 0.623]], "relaxed_in": "r²SCAN", "starting_structure": "a calculated one from the Open Quantum Materials Database"}, "values": {"has_imaginary_modes": false, "highest_frequency_cm-1": 1240, "optical_frequencies_at_gamma_cm-1": [94, 120, 122, 142, 145, 152, 153, 167, 177, 179, 180, 183, 190, 195, 200, 213, 218, 234, 244, 254, 267, 322, 343, 362, 376, 405, 412, 441, 469, 475, 481, 485, 486, 497, 500, 524, 544, 597, 600, 610, 642, 645, 649, 993, 1003, 1048, 1115, 1116, 1141, 1177, 1178], "highest_longitudinal_frequency_at_gamma_cm-1": 1239, "frequencies_at_zone_boundary_cm-1": {"q = (1, 0, 0)": [60, 67, 89, 105, 127, 131, 138, 140, 152, 153, 162, 169, 172, 182, 192, 192, 193, 194, 203, 219, 238, 250, 265, 276, 328, 347, 358, 368, 415, 421, 443, 471, 480, 486, 487, 495, 497, 509, 549, 552, 597, 601, 610, 640, 647, 663, 993, 1003, 1048, 1115, 1117, 1141, 1176, 1239], "q = (0, 0, 1/2)": [65, 65, 86, 86, 120, 120, 155, 155, 162, 162, 167, 167, 176, 176, 187, 187, 202, 202, 214, 214, 230, 230, 250, 250, 334, 334, 384, 384, 437, 437, 463, 463, 485, 485, 488, 488, 517, 517, 533, 533, 599, 599, 636, 636, 647, 647, 998, 998, 1111, 1111, 1129, 1129, 1183, 1183], "q = (1, 0, 1/2)": [69, 69, 97, 97, 119, 119, 145, 145, 161, 161, 168, 168, 179, 179, 185, 185, 201, 201, 219, 219, 229, 229, 256, 256, 332, 332, 390, 390, 444, 444, 467, 467, 472, 472, 487, 487, 501, 501, 526, 526, 599, 599, 634, 634, 655, 655, 998, 998, 1098, 1098, 1125, 1125, 1198, 1198], "q = (1/2, 1/2, 0)": [102, 117, 126, 128, 138, 144, 151, 153, 156, 160, 163, 173, 175, 188, 193, 194, 202, 207, 220, 235, 242, 261, 270, 272, 331, 331, 334, 342, 397, 401, 424, 430, 439, 470, 484, 497, 527, 531, 577, 579, 621, 623, 628, 630, 646, 648, 989, 1007, 1078, 1092, 1134, 1172, 1172, 1190], "q = (1/2, 1/2, 1/2)": [112, 116, 122, 127, 135, 136, 137, 154, 157, 166, 169, 176, 180, 189, 198, 198, 208, 211, 230, 235, 238, 250, 260, 263, 338, 340, 342, 346, 390, 393, 407, 411, 452, 457, 489, 489, 558, 560, 562, 564, 620, 623, 632, 633, 647, 648, 996, 996, 1082, 1083, 1162, 1167, 1171, 1175]}, "dispersion_cm-1": {"(ζ, 0, 0)": {"ζ = 0": [0, 0, 0, 94, 120, 123, 142, 145, 153, 153, 167, 177, 179, 180, 190, 195, 200, 208, 213, 234, 244, 254, 256, 267, 322, 343, 363, 376, 412, 424, 441, 469, 475, 481, 485, 497, 500, 524, 544, 550, 597, 600, 610, 642, 645, 664, 993, 1003, 1048, 1115, 1116, 1141, 1177, 1240], "ζ = 1/2*": [37, 42, 78, 93, 111, 117, 144, 149, 150, 155, 170, 176, 178, 183, 191, 194, 197, 200, 215, 216, 234, 255, 266, 271, 324, 345, 360, 372, 414, 422, 442, 474, 476, 478, 488, 494, 498, 524, 543, 551, 597, 600, 610, 642, 645, 664, 993, 1003, 1048, 1115, 1117, 1141, 1176, 1240], "ζ = 1": [60, 67, 89, 105, 127, 131, 138, 140, 152, 153, 162, 169, 172, 182, 192, 192, 193, 194, 203, 219, 238, 250, 265, 276, 328, 347, 358, 368, 415, 421, 443, 471, 480, 486, 487, 495, 497, 509, 549, 552, 597, 601, 610, 640, 647, 663, 993, 1003, 1048, 1115, 1117, 1141, 1176, 1239]}, "(0, ζ, 0)": {"ζ = 0": [0, 0, 0, 104, 120, 122, 145, 152, 153, 155, 167, 177, 180, 183, 187, 190, 195, 200, 213, 219, 234, 244, 254, 267, 343, 362, 370, 376, 405, 441, 469, 475, 481, 484, 486, 497, 500, 520, 524, 547, 600, 610, 623, 642, 645, 649, 996, 1003, 1048, 1116, 1141, 1177, 1177, 1178], "ζ = 1/2*": [99, 115, 130, 133, 138, 145, 147, 152, 156, 166, 166, 172, 178, 181, 183, 197, 207, 208, 220, 229, 245, 261, 271, 271, 330, 332, 337, 340, 398, 401, 424, 430, 439, 471, 484, 497, 524, 534, 576, 580, 621, 624, 628, 630, 645, 649, 989, 1007, 1078, 1092, 1134, 1170, 1176, 1188], "ζ = 1": [60, 67, 89, 105, 127, 131, 138, 140, 152, 153, 162, 169, 172, 182, 192, 192, 193, 194, 203, 219, 238, 250, 265, 276, 328, 347, 358, 368, 415, 421, 443, 471, 480, 486, 487, 495, 497, 509, 549, 552, 597, 601, 610, 640, 647, 663, 993, 1003, 1048, 1115, 1117, 1141, 1176, 1239]}, "(0, 0, ζ)": {"ζ = 0": [0, 0, 0, 94, 120, 135, 142, 145, 153, 167, 167, 177, 179, 180, 189, 190, 195, 200, 218, 223, 234, 244, 254, 267, 322, 343, 376, 397, 412, 441, 469, 475, 479, 481, 485, 497, 500, 524, 524, 544, 597, 600, 627, 642, 645, 650, 993, 1003, 1107, 1115, 1116, 1141, 1177, 1189], "ζ = 1/4*": [31, 45, 69, 89, 119, 124, 146, 154, 157, 160, 172, 173, 179, 184, 185, 188, 196, 198, 215, 225, 229, 241, 243, 264, 326, 341, 378, 392, 420, 444, 467, 468, 480, 481, 487, 495, 507, 522, 526, 540, 597, 600, 629, 642, 644, 649, 994, 1002, 1108, 1114, 1120, 1137, 1179, 1188], "ζ = 1/2": [65, 65, 86, 86, 120, 120, 155, 155, 162, 162, 167, 167, 176, 176, 187, 187, 202, 202, 214, 214, 230, 230, 250, 250, 334, 334, 384, 384, 437, 437, 463, 463, 485, 485, 488, 488, 517, 517, 533, 533, 599, 599, 636, 636, 647, 647, 998, 998, 1111, 1111, 1129, 1129, 1183, 1183]}}, "density_of_states": {"bin_width_cm-1": 100, "percent_of_modes": [4, 26, 14, 9, 14, 7, 11, 0, 0, 2, 4, 8, 0]}, "mean_frequency_cm-1": 444, "mean_frequency_by_element_cm-1": {"Y": 183, "S": 698, "O": 489}, "debye_temperature_of_the_mean_frequency_K": 852, "widest_gap_cm-1": 325, "branch_groups": [{"branches": 24, "range_cm-1": [0, 276], "kinetic_energy_percent": {"Y": 48, "O": 44}}, {"branches": 16, "range_cm-1": [322, 580], "kinetic_energy_percent": {"O": 96}}, {"branches": 6, "range_cm-1": [597, 664], "kinetic_energy_percent": {"O": 78, "S": 21}}, {"branches": 2, "range_cm-1": [989, 1007], "kinetic_energy_percent": {"O": 98}}, {"branches": 6, "range_cm-1": [1048, 1240], "kinetic_energy_percent": {"O": 57, "S": 43}}], "zero_point_energy_meV_per_atom": 82.6, "vibrational_free_energy_meV_per_atom": {"50 K": 83, "100 K": 81, "200 K": 73, "298 K": 58, "600 K": -21, "1000 K": -178}, "vibrational_entropy_J_per_K_mol_atoms": {"50 K": 1.0, "100 K": 4.2, "200 K": 11.5, "298 K": 17.7, "600 K": 31.6, "1000 K": 43.4}, "isochoric_heat_capacity_J_per_K_mol_atoms": {"50 K": 2.5, "100 K": 7.4, "200 K": 13.7, "298 K": 17.3, "600 K": 22.0, "1000 K": 23.8}, "isochoric_specific_heat_at_298_K_J_per_g_K": 0.51, "mean_on_site_force_constant_N_per_m": {"Y": 214, "S": 1261, "O": 309}, "rms_displacement_along_one_axis_at_298_K_Å": {"Y": 0.071, "S": 0.07, "O": 0.09}, "rms_displacement_along_one_axis_at_0_K_Å": {"Y": 0.036, "S": 0.04, "O": 0.057}, "rms_displacement_by_axis_at_298_K_Å": {"Y": {"a": 0.077, "b": 0.068, "c": 0.069}, "S": {"a": 0.074, "b": 0.066, "c": 0.07}, "O": {"a": 0.095, "b": 0.087, "c": 0.086}}}, "measured": ["Measured: Debye temperature 360 K (powder, calorimetric, common value for Y, La and Eu compounds, +/-50 K, heat-pulse calorimetry)."], "ground_state": {"method": "r²SCAN", "program": "dft", "energy_above_hull_meV_per_atom": 0, "magnetic_order": "none"}, "notes_on_the_results": {"notes": ["The zone's boundary is listed only where a wave doubles the cell. The softest mode there has 85% of its kinetic energy on Y and 15% on O, and moves the atoms mostly along b."]}, "run_times": {"this_property": ["r²SCAN single point, 29 runs (18 atoms, 64 k-points): 21 to 31 s each on 4 vCPUs (AMD EPYC), summing to 12 min.", "r²SCAN single point, 96 runs (36 atoms, 32 k-points): 12 to 30 s each on 16 vCPUs, summing to 27 min.", "r²SCAN DFPT permittivity and Born charges with their ground state (18 atoms, 60 k-points, further k-points of its own for the field's response): 15 s on 16 vCPUs (AMD EPYC).", "phonopy, phonon spectrum and thermal properties from given force constants (18 atoms): 27 s on 4 vCPUs (Intel Xeon).", "phonopy, phonon density of states from given force constants (18 atoms): 11 s on 4 vCPUs (Intel Xeon).", "phonopy, phonon dispersion from given force constants (18 atoms): 2 s on 4 vCPUs (Intel Xeon).", "Together these used 8.1 vCPU-hours."]}}